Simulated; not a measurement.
{"formula": "Hf3Pd4Sb4", "space_group": "I-42m", "property": "dielectric response", "method": {"name": "r²SCAN perturbation theory, at 0 K", "program": "dft", "known_error": "In our tests against measurements, in r²SCAN, electronic permittivities over 5, in transition metals' compounds, were typically 16% too high (12 crystals), and static ones under 20 in those compounds were 13% off (10, mostly measured at room temperature)."}, "notes": ["In our tests on crystals that have gaps under 1.5 eV and no Pb or Bi, the electronic permittivity was up to 40% off.", "The indices and the reflectance, at normal incidence, hold well below the gap and above the vibrations, and the polarisability is by Clausius and Mossotti's relation. A single permittivity is a mean over directions, and the single index and the reflectance follow from the mean electronic permittivity. The principal indices are listed lowest first, and the birefringence is their spread.", "Tensors have x along a and y in the plane of a and b, and a Born tensor is that of the atom at its site's listed position, with a row for each direction of the field. An element's sites are numbered in the structure's order.", "The listed frequencies are harmonic, at Γ and transverse, with each degenerate set given once. Stability away from Γ wasn't calculated.", "The static permittivity is for a cell that keeps its shape, so it leaves out any part from a piezoelectric strain.", "The values leave out spin–orbit coupling."], "caution": "Some of these results are doubtful; see the notes after them.", "values": {"static_permittivity": 19.6, "electronic_permittivity": 16.7, "ionic_permittivity": 2.88, "refractive_index": 4.09, "principal_refractive_indices": [4.062, 4.099, 4.099], "birefringence": 0.037, "reflectance_below_the_gap": 0.368, "electronic_polarisability_Å3_per_formula_unit": 49.9, "static_permittivity_tensor": [[19.7, 0, 0], [0, 19.7, 0], [0, 0, 19.2]], "electronic_permittivity_tensor": [[16.8, 0, 0], [0, 16.8, 0], [0, 0, 16.5]], "born_charges_e": [{"site": "Hf1", "mean": 2.95, "tensor": [[3.31, 0, 0], [0, 3.31, 0], [0, 0, 2.23]]}, {"site": "Hf2", "mean": 2.83, "tensor": [[2.67, 0.4, 0], [-0.4, 2.67, 0], [0, 0, 3.16]]}, {"site": "Pd", "mean": -2.71, "tensor": [[-2.71, 0.11, 0.14], [0.11, -2.71, 0.14], [-0.35, -0.35, -2.69]]}, {"site": "Sb1", "mean": 0.27, "tensor": [[0.9, 0, 0], [0, -0.09, 0], [0, 0, -0.01]]}, {"site": "Sb2", "mean": 0.84, "tensor": [[0.69, 0.12, 0], [0.12, 0.69, 0], [0, 0, 1.13]]}], "infrared_active_frequencies_cm-1": [92, 102, 108, 110, 119, 125, 132, 163, 167, 181, 186, 187, 191, 204], "permittivity_that_each_adds": [0.04, 0.16, 0.03, 0.0, 0.04, 0.2, 0.02, 0.17, 0.26, 0.15, 1.07, 0.54, 0.16, 0.04], "other_optical_frequencies_cm-1": [100, 113, 117, 164, 165, 185, 191], "highest_polar_longitudinal_frequency_cm-1": 205}, "structure": {"cell": {"a": 6.326, "c": 12.442}, "sites": [["Hf", "2a", 0, 0, 0], ["Hf", "4d", 0, 0.5, 0.25], ["Pd", "8i", 0.2393, 0.2393, 0.1292], ["Sb", "4c", 0, 0.5, 0], ["Sb", "4e", 0, 0, 0.2608]], "relaxed_in": "r²SCAN", "starting_structure": "a calculated one from the Open Quantum Materials Database"}, "ground_state": {"method": "r²SCAN", "program": "dft", "energy_above_hull_meV_per_atom": 0, "magnetic_order": "none"}, "notes_on_the_results": {"notes": ["The k-mesh may be coarse for the vibrations. It wasn't refined further, since a small error in their forces would change the static permittivity by under 4%.", "The least direct gap is only 1.11 eV in r²SCAN, whose gaps are usually too narrow, so the electronic permittivity and the figures that grow with it may be too large. In our tests r²SCAN's ε∞ was 7% above measurement in GaAs, but 29% in Cu₂O, whose band edge has d states.", "Of the 2.88 that the ions add to the mean permittivity, 1.07 comes from the vibration at 186 cm⁻¹ (kinetic energy 65% Pd, 22% Sb and 12% Hf), 0.54 from that at 187 cm⁻¹ (65% Pd and 26% Sb) and 0.26 from that at 167 cm⁻¹ (54% Sb, 33% Hf and 12% Pd). The lowest vibration that adds 0.1 or more is at 102 cm⁻¹ (57% Hf and 39% Pd), and adds 0.16. The polar vibrations' mean frequency, weighted by what each adds and taken over inverse squares, is 163 cm⁻¹.", "The lowest optical vibration's kinetic energy is 52% Sb, 27% Pd and 21% Hf, and the highest one's 48% Sb, 39% Pd and 14% Hf.", "The remaining notes are on the crystal's structure and ground state.", "Without spin–orbit coupling, a narrow gap in r²SCAN of a compound of Sb, Te, Hg or Tl can be too wide as well as too narrow."]}, "run_times": {"this_property": ["r²SCAN DFPT Γ-point phonons, permittivity and Born charges with their ground state (11 atoms, 5×5×5 k-mesh, further k-points of its own for the field's response): 92 s on 16 vCPUs (AMD EPYC)."]}}